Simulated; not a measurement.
{"formula": "Rb2ThSi3O9", "space_group": "P6_3/m", "property": "effective masses", "method": {"name": "r²SCAN without spin–orbit coupling or phonons, as the bare bands' conductivity masses, averaged over each edge's carriers at 300 K", "program": "The DFT code and BoltzTraP2 26.3.1"}, "notes": ["A carrier's mass is the harmonic mean over directions.", "The distance to the next band is the least at one k-point, among the states within 0.1 eV of the edge.", "In reality an actinide's 5f bands are much changed by spin–orbit coupling and by correlation, which are left out, so the figures for any edge that is made of them are only a rough guide.", "The remaining notes are on the crystal's structure and ground state.", "The gap in r²SCAN is typically 20 to 30% too narrow, by our tests."], "caution": "Some of these results are doubtful; see the notes after them.", "values": {"electron_mass_mₑ": 0.48, "electron_masses_by_direction_mₑ": {"in the ab plane": 0.5, "along c": 0.45}, "electron_density_of_states_mass_mₑ": 0.47, "effective_density_of_conduction_states_at_300_K_per_cm3": 8.2e+18, "conduction_bottom_at": "Γ", "distance_to_the_next_conduction_band_eV": 0.92, "hole_mass_mₑ": 3.9, "hole_masses_by_direction_mₑ": {"in the ab plane": 23, "along c": 1.4}, "hole_density_of_states_mass_mₑ": 8.1, "effective_density_of_valence_states_at_300_K_per_cm3": 5.8e+20, "valence_top_at": "M", "distance_to_the_next_valence_band_eV": 0.0}, "structure": {"cell": {"a": 7.312, "c": 10.644}, "sites": [["Rb", "4f", "1/3", "2/3", 0.0566], ["Th", "2b", 0, 0, 0], ["Si", "6h", 0.4013, 0.1316, 0.25], ["O", "6h", 0.4913, 0.3882, 0.25], ["O", "12i", 0.0288, 0.7548, 0.6224]], "relaxed_in": "r²SCAN", "starting_structure": "a measured one from the Crystallography Open Database"}, "ground_state": {"method": "r²SCAN", "program": "dft", "energy_above_hull_meV_per_atom": 0, "magnetic_order": "none"}, "notes_on_the_results": {"on_the_method": {"known_error": "We have no test on bands as narrow as its holes', whose masses depend strongly on the functional, and whose real carriers often hop as small polarons."}}, "run_times": {"this_property": ["r²SCAN single point with band energies, 5 runs (30 atoms, 48 k-points): from 9 s (bands at 24 k-points) to 49 s (bands at 320 k-points) on 16 vCPUs (AMD EPYC), summing to 2.6 min.", "BoltzTraP2, band interpolation and Boltzmann transport (30 atoms, 7 bands, 369 irreducible k-points): 4 s on 4 vCPUs (Intel Xeon).", "Together these used 42 vCPU-minutes."]}}